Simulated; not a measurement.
{"formula": "YSb", "space_group": "Fm-3m", "property": "relaxed structure and ground state", "method": {"name": "rev-vdW-DF2", "program": "VASP 6.6.1", "in_general": "The crystal is relaxed with density functional theory in VASP, a plane-wave PAW code, using rev-vdW-DF2, a nonlocal van der Waals functional, with spin. DFT starts from a learned potential's guess (PET-MAD or PET-OMat) where that lies near the starting structure, and from the starting structure too where the guess goes far. A few collinear magnetic orders are tried wherever a moment survives, and the relaxation keeps the starting symmetry unless such an order lowers it. All this is at 0 K, for perfectly ordered crystals, without zero-point energy, spin–orbit coupling or a Hubbard U. VASP gives the energies, forces and stresses, and our own optimiser moves the atoms and the cell, with the stress corrected for the finite cutoff."}, "structure": {"cell": {"a": 6.155}, "sites": [["Y", "4a", 0, 0, 0], ["Sb", "4b", 0.5, 0.5, 0.5]], "relaxed_in": "rev-vdW-DF2", "starting_structure": "a measured one from the Crystallography Open Database", "before_relaxation": {"space_group": "Fm-3m", "cell": {"a": 6.164}, "sites": [["Y", "4a", 0, 0, 0], ["Sb", "4b", 0.5, 0.5, 0.5]]}}, "values": {"volume_Å3_per_atom": 29.15, "density_g_per_cm3": 6.0, "formation_energy_eV_per_atom": -1.224, "band_gap_eV": 0.0, "magnetic_order": "none"}, "measured": ["Measured at an unlisted temperature: a = 6.164 Å (Schmidt and McMasters, Journal of the Less-Common Metals 21, 415, 1970; COD 1539216). The relaxed volume is 0.4% smaller."], "notes_on_the_results": {"notes": ["Relaxed YSb: space group Fm-3m, 2 atoms in the primitive cell, 29.15 Å³ per atom, 6.00 g/cm³", "Neighbours: Y has 6 Sb at 3.08 Å [octahedron]. Sb has 6 Y at 3.08 Å [octahedron].", "Formation energy: −1.224 eV per atom, from hcp Y (space group P6_3/mmc) and rhombohedral Sb (space group R-3m).", "Magnetism: no moments. No lower state came from starting with parallel spins.", "Band gap (rev-vdW-DF2): none, so it is a metal. Its electrons could fill whole bands, but these overlap the next by at least 1.16 eV. The density of states at the Fermi level, averaged over about 0.1 eV, is 0.14 per eV per atom."]}, "run_times": {"this_calculation": ["VASP, rev-vdW-DF2 single point, 3 runs (2 atoms, light settings): from 14 s (4×4×4 k-mesh, spin-polarised) to 40 s (9×9×9 k-mesh, spin-polarised) on 16 vCPUs, summing to 70 s.", "The learned potential PET-OMat, finite-difference Hessian to precondition DFT's relaxation, 2 runs (2 atoms): 8 to 11 s each on 4 vCPUs (AMD EPYC).", "VASP, rev-vdW-DF2 relaxation, 2 runs (2 atoms): 2.3 min (9×9×9 k-mesh, 3 steps) and 17 min (12×12×12 k-mesh, 10 steps) on 16 vCPUs (AMD EPYC).", "VASP, rev-vdW-DF2 single point with band energies (2 atoms, 9×9×9 k-mesh, bands at 72 k-points): 36 s on 16 vCPUs (AMD EPYC).", "Together these used 5.5 vCPU-hours."]}}